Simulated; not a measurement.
{"formula": "Hf2CoRh", "space_group": "P4/mmm", "property": "orbital make-up of the electronic states", "method": {"name": "r²SCAN, with Löwdin's projections of the states", "program": "our DFT code", "known_error": "In our tests on 61 crystals, our DFT code and VASP agreed within 0.05 eV on a centre and 1 point on a share nine times in ten, but another choice of orbitals often changes a share by 10 to 60% of itself, and typically moves a centre by 0.1 eV, or by 0.3 for an early metal's d and 0.7 for a metal's p."}, "notes": ["Our DFT code projects the states on free atoms' orbitals, made orthogonal by Löwdin's method, and our own script averages over energy, so counts and shares are approximate.", "A shell's centre is the mean energy of the middle 80% of its filled states, over all its element's atoms, and its marks are the means around their 10% and 90% points. Its count includes its share of the bonds, so a formally empty shell has one too.", "Energies are from the Fermi level, and states are counted down to −12 eV, or −17 for Hf 5d. A shell may have gaps between its marks, so its centre is a mean and needn't be a level. Weight in a distant band can pull a mark far out, and the centre too.", "Densities of states are of both spins, and are converged to about 5%, except beside narrow peaks and in dips. Those at the Fermi level are averaged over about 0.1 eV, so beside a steep edge they take in its tail.", "The rest of the states lies in shells that aren't named, such as most elements' outer s, or in no orbital, as between the atoms. Most metals' empty p shells aren't projected on, so their neighbours' counts and shares take in part of that weight.", "These states are calculated without spin–orbit coupling, which would split Hf 5d.", "The remaining notes are on the crystal's structure and ground state.", "r²SCAN puts the magnetic metals Cr, Fe and Co too low in energy beside many of their compounds, so one that has been made can seem unstable, most of all where that element is among its competing phases.", "r²SCAN can give a metal moments that are too large, or that the real one lacks, and can choose the wrong order."], "values": {"filled_shells": {"Hf 5d": {"electrons_per_atom": 3.0, "centre_eV": -2.88, "lower_mark_eV": -4.9, "upper_mark_eV": -0.6}, "Co 3d": {"electrons_per_atom": 7.7, "centre_eV": -2.56, "lower_mark_eV": -4.1, "upper_mark_eV": -1.5}, "Rh 4d": {"electrons_per_atom": 8.2, "centre_eV": -3.57, "lower_mark_eV": -4.9, "upper_mark_eV": -2.0}}, "states_at_the_fermi_level_per_eV_per_atom": 0.54, "mean_states_per_eV_per_atom_in_ranges_from_the_fermi_level": {"−1.5 to 0 eV": 0.54, "−0.3 to 0 eV": 0.53, "0 to 0.3 eV": 0.6, "0 to 1.5 eV": 0.93}, "shares_at_the_fermi_level_percent": {"Hf 5d": 58, "Rh 4d": 18, "Co 3d": 8, "the rest": 16}, "states_at_the_fermi_level_per_eV_per_atom_of_its_element": {"Hf 5d": 0.63, "Co 3d": 0.18, "Rh 4d": 0.39}}, "structure": {"cell": {"a": 4.533, "c": 3.249}, "sites": [["Hf", "2e", 0, 0.5, 0.5], ["Co", "1a", 0, 0, 0], ["Rh", "1c", 0.5, 0.5, 0]], "relaxed_in": "r²SCAN", "starting_structure": "a calculated one from the Alexandria database"}, "ground_state": {"method": "r²SCAN", "program": "our DFT code", "energy_above_hull_meV_per_atom": 38, "magnetic_order": "ferromagnetic"}, "notes_on_the_results": {"notes": ["Within 1.5 eV of the Fermi level the density of states, per eV and atom and averaged over about 0.1 eV, is highest (1.49) at the lower end of that range. Within 1.5 eV of the Fermi level it is lowest (0.35) at −0.85 eV."]}, "run_times": {"this_property": ["Our DFT code, r²SCAN single point with density of states (4 atoms, 704 k-points, 4,500-point k-mesh for the density of states, spin-polarised): 2.1 min on 4 vCPUs (Intel Xeon)."]}}